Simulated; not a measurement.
{"formula": "La2O3", "space_group": "Ia-3", "property": "effective masses", "method": {"name": "r²SCAN without spin–orbit coupling or phonons, as the bare bands' conductivity masses, averaged over each edge's carriers at 300 K", "program": "The DFT code and BoltzTraP2 26.3.1"}, "notes": ["The distance to the next band is the least at one k-point, among the states within 0.1 eV of the edge.", "A density-of-states mass gives the effective density of states at 300 K, and can lie under the conductivity mass where a band isn't parabolic.", "The remaining notes are on the crystal's structure and ground state.", "The gap in r²SCAN is typically 20 to 30% too narrow, by our tests."], "caution": "Some of these results are doubtful; see the notes after them.", "values": {"electron_mass_mₑ": 0.73, "electron_density_of_states_mass_mₑ": 0.7, "effective_density_of_conduction_states_at_300_K_per_cm3": 1.5e+19, "conduction_bottom_at": "Γ", "distance_to_the_next_conduction_band_eV": 0.36, "hole_mass_mₑ": 3.1, "hole_density_of_states_mass_mₑ": 2.4, "effective_density_of_valence_states_at_300_K_per_cm3": 9.4e+19, "valence_top_at": "H", "distance_to_the_next_valence_band_eV": 0.06}, "structure": {"cell": {"a": 11.38}, "sites": [["La", "8a", 0, 0, 0], ["La", "24d", 0.2789, 0, 0.25], ["O", "48e", 0.102, 0.1392, 0.6285]], "relaxed_in": "r²SCAN", "starting_structure": "a calculated one from the Materials Project"}, "ground_state": {"method": "r²SCAN", "program": "dft", "energy_above_hull_meV_per_atom": 0, "magnetic_order": "none"}, "notes_on_the_results": {"on_the_method": {"known_error": "We have no test on bands as narrow as its holes', whose masses depend strongly on the functional, and whose real carriers often hop as small polarons, while in our tests the electrons' masses of 12 semiconductors were 8% off HSE06's."}}, "run_times": {"this_property": ["r²SCAN single point with band energies, 5 runs (40 atoms, 3×3×3 k-mesh): from 10 s (bands at 11 k-points) to 16 min (bands at 320 k-points) on 16 vCPUs (AMD EPYC), summing to 25 min.", "BoltzTraP2, band interpolation and Boltzmann transport (40 atoms, 25 bands, 86 irreducible k-points): 6 s on 4 vCPUs (AMD EPYC).", "Together these used 6.7 vCPU-hours."]}}